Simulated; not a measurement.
{"formula": "Ba5Cr3O13", "space_group": "P2_1", "property": "orbital make-up of the electronic states", "method": {"name": "r²SCAN+U (U = 1 eV on Cr), with Löwdin's projections of the states", "program": "our DFT code", "known_error": "In our tests on eleven compounds of Cr to Ni, VASP's U, which acts on other orbitals than our DFT code's, gave the d states 1 to 9 points more of the valence edge, in one made the lowest empty state another band's, and moved the d states' centre up by up to 0.4 eV and the anion's p down by up to 0.6 in the five where those were compared, while another choice of orbitals often changes a share by 10 to 60% of itself."}, "notes": ["Our DFT code projects the states on free atoms' orbitals, made orthogonal by Löwdin's method, and our own script averages over energy, so counts and shares are approximate.", "A shell's centre is the mean energy of the middle 80% of its filled states, over all its element's atoms, and its marks are the means around their 10% and 90% points. Its count includes its share of the bonds, so a formally empty shell has one too.", "What a shell has below the lowest energy that is counted, as in the 2s bands of N, O and F, is left out, so its count can be short.", "Energies are from the valence-band top, and states are counted down to −12 eV, or −17 for Ba 5p. A shell may have gaps between its marks, so its centre is a mean and needn't be a level. Weight in a distant band can pull a mark far out, and the centre too.", "The U lowers the filled states of the shell that it acts on and raises the empty ones, so these figures depend on its size.", "The shares of the highest filled and the lowest empty state are means over any states that are degenerate with them. Those within 0.3 eV can differ, since a flatter band nearby can outweigh that state.", "The rest of the states lies in shells that aren't named, such as most elements' outer s, or in no orbital, as between the atoms. Most metals' empty p shells aren't projected on, so their neighbours' counts and shares take in part of that weight.", "The empty d shell of Ba is projected on for the shares, and not for the counts.", "The d shell of Ba is wide enough to take in part of the neighbours' states, so its weight in the filled states can be too high.", "These states are calculated without spin–orbit coupling, which would split Ba 5p.", "The remaining notes are on the crystal's structure and ground state.", "r²SCAN+U can choose the wrong magnetic order, or give one to a crystal that really has none."], "caution": "The crystal's structure or ground state is in some doubt; see the notes after the results.", "structure": {"cell": {"a": 10.383, "b": 7.91, "c": 10.373, "beta": 119.63}, "sites": [["Ba", "2a", 0.012, 0.0001, 0.2397], ["Ba", "2a", 0.2246, 0, 0.9778], ["Ba", "2a", 0.2308, 0.5027, 0.2138], ["Ba", "2a", 0.3265, 0.2509, 0.6705], ["Ba", "2a", 0.3273, 0.7537, 0.6729], ["Cr", "2a", 0.0395, 0.4993, 0.4076], ["Cr", "2a", 0.375, 0.4991, 0.9666], ["Cr", "2a", 0.4087, 0.0017, 0.3727], ["O", "2a", 0.0054, 0.9755, 0.003], ["O", "2a", 0.0926, 0.6727, 0.3497], ["O", "2a", 0.1037, 0.3252, 0.3631], ["O", "2a", 0.1297, 0.5011, 0.5959], ["O", "2a", 0.1492, 0.0006, 0.6703], ["O", "2a", 0.2637, 0.6724, 0.9139], ["O", "2a", 0.2662, 0.325, 0.9065], ["O", "2a", 0.3362, 0.9996, 0.483], ["O", "2a", 0.3519, 0.1689, 0.2649], ["O", "2a", 0.359, 0.8321, 0.2682], ["O", "2a", 0.4093, 0.5059, 0.5309], ["O", "2a", 0.4669, 0.5004, 0.8689], ["O", "2a", 0.4851, 0.5016, 0.1545]], "relaxed_in": "r²SCAN+U (U = 1 eV on Cr)", "starting_structure": "a calculated one from the Alexandria database"}, "values": {"filled_shells": {"Ba 5p": {"electrons_per_atom": 5.9, "centre_eV": -12.08, "lower_mark_eV": -12.5, "upper_mark_eV": -10.7}, "Cr 3d": {"electrons_per_atom": 3.9, "centre_eV": -5.52, "lower_mark_eV": -6.6, "upper_mark_eV": -2.8}, "O 2p": {"electrons_per_atom": 4.9, "centre_eV": -4.06, "lower_mark_eV": -5.9, "upper_mark_eV": -1.9}}, "shares_within_0.3_eV_of_the_valence_band_top_percent": {"Cr 3d": 46, "O 2p": 45, "Ba 5d": 4, "the rest": 5}, "shares_within_0.3_eV_of_the_conduction_band_bottom_percent": {"Cr 3d": 54, "O 2p": 38, "Ba 5d": 3, "the rest": 5}, "shares_of_the_highest_filled_state_percent": {"O 2p": 47, "Cr 3d": 46, "Ba 5d": 3, "the rest": 4}, "shares_of_the_lowest_empty_state_percent": {"Cr 3d": 54, "O 2p": 37, "Ba 5d": 4, "the rest": 5}, "other_spins_edge_below_the_valence_band_top_eV": 0.75, "other_spins_edge_above_the_conduction_band_bottom_eV": 0.09, "top_and_bottom_have_opposite_spins": false}, "ground_state": {"method": "r²SCAN+U", "program": "our DFT code", "energy_above_hull_meV_per_atom": 5, "magnetic_order": "ferromagnetic", "kind_of_order_is_decided_in_this_method": false}, "notes_on_the_results": {"notes": ["The highest energy at which Ba 5p holds most of the states is −10.82 eV, and the next band begins 4.10 eV above that.", "The remaining notes are on the crystal's structure and ground state.", "The magnetic order is undecided, since the lowest states are too close to rank with confidence.", "The electrons with a U may settle in several states, and this is the lowest that a search found in this cell.", "In our tests on oxides of tetravalent or pentavalent Cr, so narrow a gap in r²SCAN with a U was typically a quarter of HSE06's. So it may be several times too narrow, though the only one that we could set against measurement was too wide."]}, "run_times": {"this_property": ["Our DFT code, r²SCAN+U single point with density of states, 2 runs (42 atoms, 4×4×4 k-mesh, 252-point k-mesh for the density of states, spin-polarised): 14 to 16 min each on 16 vCPUs (AMD EPYC).", "Of these, the runs added for the analysis of the shells (methods run: r²SCAN+U) used 3.8 vCPU-hours.", "Of these, the runs added for the analysis of the band edges (methods run: r²SCAN+U) used 4.2 vCPU-hours.", "A calculation may also rest on runs that weren't added for it."]}}